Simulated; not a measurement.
{"formula": "Cs2HgUCl6", "space_group": "P2_1/m", "property": "orbital make-up of the electronic states", "method": {"name": "r²SCAN+rVV10, with Löwdin's projections of the states", "program": "our DFT code", "known_error": "In our tests on 61 crystals, our DFT code and VASP agreed within 0.05 eV on a centre and 1 point on a share nine times in ten, but another choice of orbitals often changes a share by 10 to 60% of itself, and typically moves a centre by 0.1 eV, or by 0.3 for an early metal's d and 0.7 for a metal's p."}, "notes": ["Our DFT code projects the states on free atoms' orbitals, made orthogonal by Löwdin's method, and our own script averages over energy, so counts and shares are approximate.", "A shell's centre is the mean energy of the middle 80% of its filled states, over all its element's atoms, and its marks are the means around their 10% and 90% points. Its count includes its share of the bonds, so a formally empty shell has one too.", "Energies are from the valence-band top, and states are counted down to −12 eV, or −17 for Cs 5p, Hg 5d, U 6d and Cl 3p. A shell may have gaps between its marks, so its centre is a mean and needn't be a level. Weight in a distant band can pull a mark far out, and the centre too.", "In reality the 5f states of U are much changed by spin–orbit coupling and by correlation, which are left out, so their figures are only a rough guide.", "The shares of the highest filled and the lowest empty state are means over any states that are degenerate with them. Those within 0.3 eV can differ, since a flatter band nearby can outweigh that state.", "The rest of the states lies in shells that aren't named, such as most elements' outer s, or in no orbital, as between the atoms. Most metals' empty p shells aren't projected on, so their neighbours' counts and shares take in part of that weight.", "The empty d shell of Cs isn't projected on, so the other atoms' shares take in part of that weight.", "The d shell of U is wide enough to take in part of the neighbours' states, so its weight in the filled states can be too high.", "These states are calculated without spin–orbit coupling, which would split Cs 5p and Hg 5d.", "The remaining notes are on the crystal's structure and ground state.", "The ground state's moments on uranium are the spins alone, without the orbital moments that spin–orbit coupling brings. The real moments on uranium, and their order, may be quite different, or they may vanish.", "r²SCAN puts the filled 5f levels of uranium too high and the empty ones too low, so the real gap may be much wider than r²SCAN's, as it was by 1.5 to 2 eV in our tests of three dioxides.", "With spin–orbit coupling a gap in r²SCAN+rVV10 is usually too narrow, so it needn't be nearer the real one than the gap without.", "r²SCAN+rVV10 can choose the wrong magnetic order, or give one to a crystal that really has none."], "caution": "The crystal's structure or ground state is in some doubt; see the notes after the results.", "values": {"filled_shells": {"Cs 5p": {"electrons_per_atom": 6.0, "centre_eV": -8.11, "lower_mark_eV": -8.2, "upper_mark_eV": -8.0}, "Hg 5d": {"electrons_per_atom": 10.0, "centre_eV": -5.01, "lower_mark_eV": -5.1, "upper_mark_eV": -4.8}, "U 6d": {"electrons_per_atom": 2.2, "centre_eV": null, "lower_mark_eV": null, "upper_mark_eV": -3.5}, "U 5f": {"electrons_per_atom": 2.8, "centre_eV": -0.96, "lower_mark_eV": -3.2, "upper_mark_eV": 0.0}, "Cl 3p": {"electrons_per_atom": 5.4, "centre_eV": -3.27, "lower_mark_eV": -4.3, "upper_mark_eV": -2.5}}, "shares_within_0.3_eV_of_the_valence_band_top_percent": {"U 5f": 91, "Cl 3p": 8, "the rest": 1}, "shares_within_0.3_eV_of_the_conduction_band_bottom_percent": {"U 5f": 85, "Cl 3p": 12, "the rest": 2}, "shares_of_the_highest_filled_state_percent": {"U 5f": 89, "Cl 3p": 10}, "shares_of_the_lowest_empty_state_percent": {"U 5f": 87, "Cl 3p": 10, "the rest": 3}, "other_spins_edge_below_the_valence_band_top_eV": 0.95, "other_spins_edge_above_the_conduction_band_bottom_eV": 0.82, "top_and_bottom_have_opposite_spins": false}, "structure": {"cell": {"a": 8.955, "b": 7.288, "c": 11.357, "beta": 105.99}, "sites": [["Cs", "2e", 0.2007, 0.25, 0.0582], ["Cs", "2e", 0.2337, 0.25, 0.5489], ["Hg", "2e", 0.6305, 0.25, 0.1644], ["U", "2e", 0.8032, 0.25, 0.7041], ["Cl", "2e", 0.8037, 0.25, 0.9364], ["Cl", "2e", 0.8195, 0.25, 0.4768], ["Cl", "4f", 0.0238, 0.0009, 0.7568], ["Cl", "4f", 0.4089, 0.0057, 0.3359]], "relaxed_in": "r²SCAN+rVV10", "starting_structure": "a calculated one from the Alexandria database"}, "ground_state": {"method": "r²SCAN+rVV10", "program": "our DFT code", "energy_above_hull_meV_per_atom": 82, "magnetic_order": "ferromagnetic", "kind_of_order_is_decided_in_this_method": false}, "notes_on_the_results": {"notes": ["Part of U 6d lies far down, among the s bands, which pull its lower mark down to −15.6 eV, and can pull its centre too, which comes out at −6.24 eV, so neither is given as a value.", "The highest energy at which Cs 5p holds most of the states is −7.98 eV, and the next band begins 2.85 eV above that.", "The remaining notes are on the crystal's structure and ground state.", "The crystal's relaxation began in space group Pmmn with 20 atoms in the primitive cell, and didn't keep that symmetry.", "A partly filled 5f shell has several states in r²SCAN, and a calculation can end in one that is up to 0.1 eV per atom above the lowest, with another gap and another ranking of the magnetic orders. An order of the 5f electrons can distort a crystal far more here than it really does: in our tests it strained a cubic one by 3.5%. In our tests against measurement, r²SCAN bound uranium's fluorides and chlorides too strongly, by 0.06 to 0.24 eV per atom, and most at its highest valences.", "The magnetic order is undecided, since an order that lay near or below parallel spins in rougher runs has no final run on this structure."]}, "run_times": {"this_property": ["Our DFT code, r²SCAN+rVV10 single point with density of states (40 atoms, 36 k-points, 160-point k-mesh for the density of states, spin-polarised): 16 min on 16 vCPUs (Intel Xeon)."]}}